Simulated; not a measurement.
{"formula": "BaMoO3(SeO3)", "space_group": "P2_1/c", "property": "effective masses", "method": {"name": "r²SCAN without spin–orbit coupling or phonons, as the bare bands' conductivity masses, averaged over each edge's carriers at 300 K", "program": "The DFT code and BoltzTraP2 26.3.1"}, "notes": ["A carrier's mass is the harmonic mean over directions.", "The distance to the next band is the least at one k-point, among the states within 0.1 eV of the edge.", "Coordinates of k are in the reciprocal axes of the conventional cell.", "The remaining notes are on the crystal's structure and ground state.", "In a wide-gap oxide of Ti, V, Nb, Ta, Mo or W, the gap in r²SCAN is typically 0 to 15% below the measured edge of absorption, by our tests."], "caution": "Some of these results are doubtful; see the notes after them.", "structure": {"cell": {"a": 6.274, "b": 10.217, "c": 8.399, "beta": 95.21}, "sites": [["Ba", "4e", 0.2335, 0.1906, 0.0124], ["Mo", "4e", 0.2731, 0.5793, 0.2319], ["Se", "4e", 0.2084, 0.6025, 0.8243], ["O", "4e", 0.0611, 0.0173, 0.2254], ["O", "4e", 0.0834, 0.7388, 0.7409], ["O", "4e", 0.1058, 0.6137, 0.0043], ["O", "4e", 0.3114, 0.088, 0.6982], ["O", "4e", 0.3163, 0.5894, 0.4414], ["O", "4e", 0.4927, 0.153, 0.3258]], "relaxed_in": "r²SCAN", "starting_structure": "a calculated one from the Materials Project"}, "values": {"electron_mass_mₑ": 3.4, "electron_masses_by_direction_mₑ": {"along b": 2.1, "at 35° from the normal to the bc plane": 3.9, "at 35° from c": 6.8}, "electron_density_of_states_mass_mₑ": 3.8, "effective_density_of_conduction_states_at_300_K_per_cm3": 1.9e+20, "conduction_bottom_at": "Γ", "distance_to_the_next_conduction_band_eV": 0.0, "hole_mass_mₑ": 4.2, "hole_masses_by_direction_mₑ": {"along a": 1.7, "along b": 9.2, "normal to the ab plane": 38}, "hole_density_of_states_mass_mₑ": 11, "effective_density_of_valence_states_at_300_K_per_cm3": 9.4e+20, "valence_top_at": "zone-boundary point k = (0.5, 0.5, −0.5)", "distance_to_the_next_valence_band_eV": 0.0}, "ground_state": {"method": "r²SCAN", "program": "dft", "energy_above_hull_meV_per_atom": 0, "magnetic_order": "none"}, "notes_on_the_results": {"notes": ["Two bands meet at the valence top."], "on_the_method": {"known_error": "We have no test on bands as narrow as its electrons' and holes', whose masses depend strongly on the functional, and whose real carriers often hop as small polarons."}}, "run_times": {"this_property": ["r²SCAN single point with band energies, 6 runs (36 atoms, 24 k-points): from 10 s (bands at 1 k-point) to 73 s (bands at 256 k-points) on 16 vCPUs (AMD EPYC), summing to 4.5 min.", "BoltzTraP2, band interpolation and Boltzmann transport (36 atoms, 12 bands, 501 irreducible k-points): 4 s on 4 vCPUs (Intel Xeon).", "Together these used 72 vCPU-minutes."]}}